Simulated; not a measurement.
{"formula": "Sr2TiPd3Sb4", "space_group": "P-4m2", "property": "altermagnetism and spin splitting", "method": {"name": "r²SCAN", "program": "dft", "known_error": "Its classing of a given order agreed with a second analysis for all 137 antiferromagnets in our tests, so it is as sure as the calculated order and structure."}, "notes": ["The values leave out spin–orbit coupling.", "The remaining notes are on the crystal's structure and ground state.", "r²SCAN can give a metal moments that are too large, or that the real one lacks, and can choose the wrong order."], "caution": "The crystal's structure or ground state is in some doubt; see the notes after the results.", "values": {"is_altermagnet": false, "largest_spin_moment_within_a_sphere_μB": 0.54}, "structure": {"cell": {"a": 4.567, "c": 11.431}, "sites": [["Sr", "2g", 0, 0.5, 0.2577], ["Ti", "1a", 0, 0, 0], ["Pd", "1b", 0.5, 0.5, 0], ["Pd", "2g", 0, 0.5, 0.6304], ["Sb", "1c", 0.5, 0.5, 0.5], ["Sb", "1d", 0, 0, 0.5], ["Sb", "2g", 0, 0.5, 0.8663]], "relaxed_in": "r²SCAN", "starting_structure": "a calculated one from the Alexandria database"}, "ground_state": {"method": "r²SCAN", "program": "dft", "energy_above_hull_meV_per_atom": 27, "magnetic_order": "antiferromagnetic", "kind_of_order_is_decided_in_this_method": false}, "notes_on_the_results": {"notes": ["In the calculated order, spins are parallel out to 10.21 Å, and opposed in all of the Ti–Ti pairs at 11.43 Å and in all at 12.31 Å. The real crystal's pattern can be another.", "It isn't an altermagnet, since a translation takes one spin's atoms to the other's, which makes the two spins' bands the same at every k-point. None of the orders that were searched is one.", "The remaining notes are on the crystal's structure and ground state.", "The magnetic order is undecided, since the lowest states are too close to rank with confidence."]}}